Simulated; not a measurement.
{"property": "core-level binding energies and their shifts (XPS)", "molecule": "butane", "molecule_name": "butane", "structure_from": "One conformer of a single free molecule, which r²SCAN+rVV10 in our DFT code relaxed from the learned potential OrbMol's. Some such vapours are largely dimers, and some of these compounds may never have been made.", "series": ["Core levels of butyl compounds, BuX, as free molecules, changing the head group X", "Core levels of the straight alkanes, as free molecules, changing the chain's length"], "definition": "A binding energy is the energy that takes one electron out of that atom's core shell, with the other electrons relaxed and the nuclei held, as in the main line of an X-ray photoelectron spectrum (XPS). It counts from the vacuum level. A shift is this line less the other, so that a positive one is a higher binding energy. Its initial-state part is the change in the depth of the shell's Kohn–Sham level without a hole, and its final-state part is the rest, which is negative where the hole is better screened. Satellites, multiplets and vibrations are left out.", "method": "Plane-wave PAW DFT in VASP 6.6.1, in r²SCAN, HSE06, RPBE and PBEsol, all on that one structure, with a cutoff of 450 eV, real-space projectors, Gaussian smearing of 0.05 eV and a cube 16 Å wide, with the Coulomb kernel cut off. The PAW files are C and H. Each energy is the difference of two self-consistent total energies, with and without the hole (ΔSCF). The hole is spherical and has no spin, and the rest of the core is frozen. The runs have no spin. The electron leaves the molecule. With a hole the bands' fillings are held, with few or no empty bands, so VASP's warnings of too few bands and of their order are expected. The energy is minimised until a step gains under 3 meV, or for at most 40 steps (twice, if those still gain over 30), in PBEsol from the ground state's orbitals, and then in each other functional from the last one's. That aims at the state which grows out of the ground state, though where the hole pulls an empty level down, electrons can drift into it. Charges are Bader's, from critic2, and count the hole's own. They're only a rough guide to a shift, since a hole makes its atom's basin swell, and the border between two atoms of one element moves easily.", "scale": "The calculation gives only differences, so each functional is made to match one measured line of each element, which no shift depends on: C 1s at 290.84 eV in CH4 gas (as given by Wang and Chong, 2025).", "known_errors": "Our lab check was on free molecules. r²SCAN missed 90 measured shifts between two gases or two atoms of one by 0.14 eV on average, or 7% of their mean size (HSE06 by 0.16 eV, RPBE by 0.21 eV and PBEsol by 0.17 eV), and by 0.8 at most, and had the right sign in 86 of the 86 of 0.2 eV or more. That met our own marks. On the molecules by which we chose the PAW files, r²SCAN's shifts differed on average from those of all-electron PySCF, whose whole core relaxes, by 0.05 eV for C (1%; 10 molecules; 0.03 eV in the final-state part alone). A line also depends on its structure: bonds 0.02 Å shorter moved one molecule's Hf 4f by 0.22 eV.", "second_code": "PySCF repeated the shifts on the same structures, also with a spherical hole that has no spin, but always in the line's own shell, and with the whole core relaxed. Its r²SCAN has all electrons, scalar relativity (X2C), and Dyall's triple-zeta basis, with its core functions on the hole's atom. That missed 84 of our check's measured shifts by 0.14 eV on average, or 7%, where VASP's r²SCAN missed them by 0.13. Its CCSD(T) correlates the valence of a Hartree–Fock state, in which our own script holds the hole as a fixed potential. It has no relativity, and def2-TZVP, which is uncontracted on the hole's atom. That missed 59 of our check's measured shifts by 0.07 eV on average, or 3%, where VASP's r²SCAN missed them by 0.10.", "lines": [{"line": "C 1s", "atom": "C1", "which_is": "C bonded to 3 H and C", "atoms_like_it_with_itself": 2, "bond_lengths_ang": {"H": [1.09, 1.09, 1.09], "C": [1.52]}, "binding_energy_eV": {"r²SCAN": 290.47, "HSE06": 290.48, "RPBE": 290.44, "PBEsol": 290.51}, "shifts": [{"from": "free CH4's C bonded to 4 H", "eV": {"r²SCAN": -0.37, "HSE06": -0.36, "RPBE": -0.4, "PBEsol": -0.33}, "initial-state_part_in_r²SCAN_eV": 0.15, "final-state_part_in_r²SCAN_eV": -0.52}], "that_shift_in_PySCF": {"eV": {"r²SCAN": -0.37, "CCSD(T)": -0.35}}, "in_r²SCAN": {"bader_charge_without_and_with_the_hole_e": [0.07, -1.11]}}, {"line": "C 1s", "atom": "C2", "which_is": "C bonded to 2 H and 2 C", "atoms_like_it_with_itself": 2, "bond_lengths_ang": {"H": [1.1, 1.1], "C": [1.52, 1.52]}, "binding_energy_eV": {"r²SCAN": 290.49, "HSE06": 290.51, "RPBE": 290.45, "PBEsol": 290.55}, "shifts": [{"from": "free CH4's C bonded to 4 H", "eV": {"r²SCAN": -0.35, "HSE06": -0.33, "RPBE": -0.39, "PBEsol": -0.29}, "initial-state_part_in_r²SCAN_eV": 0.35, "final-state_part_in_r²SCAN_eV": -0.7}], "that_shift_in_PySCF": {"eV": {"r²SCAN": -0.36, "CCSD(T)": -0.38}}, "in_r²SCAN": {"bader_charge_without_and_with_the_hole_e": [0.06, -1.1]}}], "agreement_of_the_functionals": {"shifts_whose_sign_they_agree_on": 2, "shifts_whose_sign_they_disagree_on": 0, "their_mean_span": "0.08 eV, or 23% of the shifts' mean size"}, "structure": {"about": "In Å. The atoms with lines are numbered.", "atoms": ["C1 0.00 0.00 0.00", "C2 1.39 0.52 -0.34", "C 3.87 0.40 0.17", "C 2.48 -0.11 0.51", "H 3.94 1.48 0.31", "H 4.12 0.19 -0.87", "H 4.64 -0.06 0.79", "H 2.45 -1.20 0.39", "H 2.27 0.08 1.57", "H 1.61 0.32 -1.40", "H 1.42 1.60 -0.22", "H -0.06 -1.08 -0.14", "H -0.77 0.46 -0.62", "H -0.25 0.21 1.04"]}, "run_times": ["a molecule's ground state and core hole in PySCF, in r²SCAN, 2 runs (14 atoms): 88 to 138 s each on 16 vCPUs (AMD EPYC).", "a molecule's ground state and core hole in PySCF, in CCSD(T), 2 runs (14 atoms): 222 to 295 s each on 16 vCPUs (AMD EPYC)."]}